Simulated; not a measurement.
{"formula": "AuSn3Se4", "space_group": "I4/mmm", "property": "Bader charges", "method": {"name": "r²SCAN+rVV10, with Bader's analysis of the density", "program": "our DFT code", "known_error": "In our tests on over 100 crystals, our DFT code's and VASP's mean charges of an element differed by 0.01 e in the median, and by about 0.3 e at most, in perchlorates, where our DFT code's match a calculation with all the electrons."}, "notes": ["Sites are numbered by element in the order of the structure's list, and are given only where an element's atoms differ by 0.05 e or more.", "A Bader charge is not an oxidation state: in a salt it's usually smaller, and in an alloy it also counts how the atoms share the space.", "Our own script averages the atoms' charges, and gives any maximum of the density on a bond between two like atoms of a non-metal or metalloid to those atoms.", "Electrons between the atoms, as in an electride, count as an atom's unless the density has a maximum there.", "The values leave out spin–orbit coupling."], "values": {"mean_charges_e": {"Au": 0.09, "Sn": 0.96, "Se": -0.74}, "charges_of_unlike_sites_e": {"Se1": -0.71, "Se2": -0.78}, "mean_basin_volumes_Å3": {"Au": 23.4, "Sn": 21.8, "Se": 26.9}}, "structure": {"cell": {"a": 5.824, "c": 11.578}, "sites": [["Au", "2a", 0, 0, 0], ["Sn", "2b", 0, 0, 0.5], ["Sn", "4d", 0, 0.5, 0.25], ["Se", "4c", 0, 0.5, 0], ["Se", "4e", 0, 0, 0.2432]], "relaxed_in": "r²SCAN+rVV10", "starting_structure": "a calculated one from the Alexandria database"}, "ground_state": {"method": "r²SCAN+rVV10", "program": "our DFT code", "energy_above_hull_meV_per_atom": 117, "magnetic_order": "none"}, "run_times": {"this_property": ["Our DFT code, r²SCAN+rVV10 single point with Bader charges (8 atoms, 432 k-points): 34 s on 4 vCPUs (Intel Xeon)."]}}